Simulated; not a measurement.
{"formula": "Pt6ZnGa8", "space_group": "R-3", "property": "relaxed structure and formation energy", "method": {"name": "r²SCAN", "program": "our DFT code", "known_error": "On alloys and other crystals with few anions or none in our tests, it missed measured formation enthalpies by 0.05 eV per atom and volumes by 1.5% on average. Its competing phases and elements may have used any of our builds. Put on one zero, their energies agreed within 0.13 meV per atom in nine of ten, but about one magnetic run in fifty ended in another state."}, "notes": ["A learned potential took the relaxation's first steps, and DFT finished it. No distortion of lower symmetry was looked for, except any that an order of spins or orbitals brings, so the crystal may be unstable against one.", "The values with spin–orbit coupling rest on a further run, with no atom moved. All the others leave it out. In our tests on six compounds, our DFT code and VASP differed by 0.01 eV per atom on average in the coupling's effect on the formation energy.", "The hull is built from a list of measured and predicted phases of these elements, in the same method. Most of those were relaxed by a learned potential and then loosely by DFT, which in a few left the potential's cell as it was.", "In our tests the cohesive energies of 22 transition metals missed by 0.4 eV per atom on average, and a compound carries its elements' errors in proportion.", "The states at the Fermi level are averaged over about 0.1 eV.", "A label such as Ga1 counts that element's sites, in the structure's order.", "The formation energy is relative to fcc Pt, hcp Zn and α-Ga.", "Our list of phases has no other structure of this formula, so none was compared."], "structure": {"cell": {"a": 7.347, "c": 15.663}, "sites": [["Pt", "18f", 0.0008, 0.3373, 0.9441], ["Zn", "3a", 0, 0, 0], ["Ga", "6c", 0, 0, 0.3331], ["Ga", "18f", 0.0024, 0.3262, 0.1179]], "relaxed_in": "r²SCAN", "before_relaxation": {"source": "a calculated one from the Alexandria database", "space_group": "R-3", "cell": {"a": 7.427, "c": 15.846}, "sites": [["Pt", "18f", 0.0011, 0.3376, 0.9435], ["Zn", "3a", 0, 0, 0], ["Ga", "6c", 0, 0, 0.3332], ["Ga", "18f", 0.0027, 0.3263, 0.1173]]}}, "values": {"formation_energy_eV_per_atom": -0.645, "energy_above_hull_meV_per_atom": 7, "cohesive_energy_eV_per_atom": 4.53, "band_gap_eV": 0.0, "states_at_fermi_level_per_eV_per_atom": 0.22, "unenhanced_sommerfeld_coefficient_mJ_per_K2_per_mol_of_atoms": 0.51, "density_g_per_cm3": 12.2, "volume_Å3_per_atom": 16.27, "magnetic_order": "none", "formation_energy_with_spin_orbit_eV_per_atom": -0.619, "band_gap_with_spin_orbit_eV": 0.0, "states_at_fermi_level_with_spin_orbit_per_eV_per_atom": 0.22, "dimensions_of_bonding": 3, "is_polar": false, "nearest_neighbours_Å": {"Pt–Ga": 2.5, "Pt–Zn": 2.63}, "neighbours": {"Pt": "7 Ga at 2.50 to 2.72 Å, 1 Zn at 2.63 Å and 3 Pt (1 at 2.97 and 2 at 3.03 Å)", "Zn": "6 Pt at 2.63 Å and 6 Ga at 3.02 Å", "Ga1": "6 Pt (3 at 2.58 and 3 at 2.59 Å) and 6 Ga (3 at 3.08 and 3 at 3.10 Å)", "Ga2": "5 Pt at 2.50 to 2.72 Å, 5 Ga at 2.86 to 3.10 Å and 1 Zn at 3.02 Å"}, "lowest_mixture_of_other_formulas": [{"formula": "PtGa2", "space_group": "Fm-3m", "share_of_atoms": 0.4, "formation_energy_eV_per_atom": -0.63, "structure_is_from": "the Materials Project"}, {"formula": "Pt2ZnGa2", "space_group": "P-3m1", "share_of_atoms": 0.333, "formation_energy_eV_per_atom": -0.633, "structure_is_from": "Alexandria"}, {"formula": "PtGa", "space_group": "P6_3/mmc", "share_of_atoms": 0.267, "formation_energy_eV_per_atom": -0.708, "structure_is_from": "Alexandria"}], "energy_above_that_mixture_meV_per_atom": 7}, "notes_on_the_results": {"notes": ["The relaxed crystal is itself among the listed phases, one from Alexandria.", "No lower state came from starting with parallel spins."]}, "run_times": {"relaxation_and_ground_state": ["The learned potential PET-MAD, first guess at the structure, which DFT may not use (15 atoms): 18 s on 4 vCPUs (AMD EPYC).", "Our DFT code, r²SCAN single point, 2 runs (15 atoms): 13 s (162 k-points, light settings) and 15 s (50 k-points, spin-polarised) on 4 vCPUs (AMD EPYC).", "Our DFT code, r²SCAN single point, 3 runs (15 atoms): from 8 s (162 k-points, spin-polarised, light settings) to 15 s (448 k-points) on 16 vCPUs (AMD EPYC), summing to 33 s.", "Our DFT code, r²SCAN relaxation (15 atoms, 162 k-points, 5 steps): 16 s on 16 vCPUs (AMD EPYC).", "Our DFT code, r²SCAN single point with band energies (15 atoms, 162 k-points, bands at 172 k-points): 20 s on 16 vCPUs (AMD EPYC).", "Our DFT code, r²SCAN single point with density of states (15 atoms, 80 k-points, 640-point k-mesh for the density of states): 13 s on 16 vCPUs (AMD EPYC).", "Our DFT code, r²SCAN+SOC single point with density of states (15 atoms, 80 k-points, 640-point k-mesh for the density of states): 40 s on 16 vCPUs (AMD EPYC).", "Together these used 36 vCPU-minutes."]}}